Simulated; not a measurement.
{"formula": "BaSr2F6", "space_group": "I4/mmm", "property": "point defect", "of": {"defect": "S on F's site", "site": ["F", "4d", 0, 0.5, 0.25]}, "method": {"name": "r²SCAN supercell at one k-point, searched from several starting structures in PBEsol, relaxed in VASP, given its energies by single points in our DFT code, corrected for its size, and set against HSE06's band edges", "program": "VASP 6.6.1 for the supercells' structures, with our DFT code for their energies, our DFT code for the band edges and the permittivity, and pydefect 0.10.1 for the correction", "known_error": "Twenty-four acceptors' levels were 0.26 eV from measured ones on average, and mostly too deep; formation energies were 0.5 eV off for Schottky and Frenkel pairs, nearly all in halides, and a like calculation of neutral oxygen vacancies was 0.8 eV off. All those tests but the oxygen vacancies' had VASP's energies for the supercells, and not our DFT code's. The cells weren't relaxed again in our DFT code, which would usually change the energies only slightly. A capture's relaxation and emission peak are more sensitive to that."}, "notes": ["The remaining notes are on the crystal's structure and ground state.", "The gap of a halide in r²SCAN is typically 25 to 35% too narrow, by our tests."], "structure": {"cell": {"a": 4.177, "c": 17.895}, "sites": [["Ba", "2a", 0, 0, 0], ["Sr", "4e", 0, 0, 0.3295], ["F", "4d", 0, 0.5, 0.25], ["F", "8g", 0, 0.5, 0.0904]], "relaxed_in": "r²SCAN", "starting_structure": "a calculated one from the Alexandria database"}, "values": {"host_band_gap_eV": 8.66, "stable_charges": [3, 2, 1, 0, -1], "further_charges_may_be_stable": true, "transition_levels": [{"charges": "+3/+2", "above_valence_band_eV": 2.19, "below_conduction_band_eV": 6.48}, {"charges": "+2/+1", "above_valence_band_eV": 2.34, "below_conduction_band_eV": 6.32}, {"charges": "+1/0", "above_valence_band_eV": 3.64, "below_conduction_band_eV": 5.02}, {"charges": "0/-1", "above_valence_band_eV": 4.73, "below_conduction_band_eV": 3.93}], "formation_energy_with_fermi_level_at_valence_band_top_eV": {"+3": null, "+2": -2.94, "+1": null, "0": 3.04, "-1": 7.77}, "formation_energy_with_fermi_level_in_mid_gap_eV": 3.04, "growth_for_these_energies": {"favours_the_defect": "most", "chemical_potentials_from_elements_at_0_K_eV": {"S": -0.03, "F": -3.75}, "in_equilibrium_with": ["the phases into which the crystal would decompose, in its place", "solid BaF₂ from the Materials Project", "solid BaSF"]}, "unpaired_electrons": {"+3": null, "+2": 1, "+1": null, "0": 1, "-1": 0}, "capture_of_a_carrier": {"charge_before": -1, "captures": "hole", "zero_phonon_line_eV": 4.73, "relaxation_energy_eV": null, "mean_phonon_energy_meV": null, "huang_rhys_factor": null, "classical_barrier_to_nonradiative_capture_eV": null, "emission_peak_if_radiative_eV": null, "emission_width_at_300_K_eV": null}}, "ground_state": {"method": "r²SCAN", "program": "our DFT code", "energy_above_hull_meV_per_atom": 14, "magnetic_order": "none"}, "notes_on_the_results": {"notes": ["Charges from +3 to −1 were calculated, in a supercell of 81 atoms whose images lie 12.5 Å apart. There, at one mean-value k-point, away from Γ, VASP relaxed 17 defect structures with PBEsol, and then, with r²SCAN, the best at each charge that the defect held. A relaxation stops, often at its first step in the second functional, once it is predicted to gain under 4 meV more in the first or 8 meV in the second, and that gain is counted. One that runs out of steps may have up to 50 meV left. The size correction (after Kumagai and Oba) uses a static permittivity of 7.1. Of two sites it is on the one that is lowest at a charge of −1, by 0.00 eV in PBEsol. Its other charges were started only there, and on another site its levels may differ.", "Aligned by the mean electrostatic potential, HSE06's valence-band top lies 1.03 eV below r²SCAN's, and its conduction-band bottom 0.41 eV above r²SCAN's, whose gap is 7.23 eV with the supercell's settings. Unless it is said below, a deep level stays put while those edges move, so its depth changes by that edge's shift.", "The formation energies and levels are from single points in our DFT code with r²SCAN, at the same k-point, on the structures that VASP relaxed: the perfect cell's and the defect's at charges of +3, +2, +1, 0 and −1. The elements' energies are our DFT code's too, as the chemical potentials are. The structures, the spins, the orbitals that decide which states count and the relaxation that follows a capture are VASP's. So are r²SCAN's own gap and band edges above, and the energy by which the perfect crystal traps a carrier, which therefore compares only roughly with the energies here.", "At a charge of −1, it has 4 Sr at 2.67 Å and 6 F at 3.08 to 3.17 Å, where F had 4 Sr at 2.53 Å and 6 F at 2.86 to 2.95 Å. At a charge of 0, with one unpaired electron and 78% of the atoms' spin on one S, it has 4 Sr at 2.75 Å and 6 F at 2.75 to 3.12 Å, where F had 4 Sr at 2.53 Å and 6 F at 2.86 to 2.95 Å. At a charge of +1, it has 6 F at 2.00 to 3.12 Å, where F had 4 Sr at 2.53 Å and 6 F at 2.86 to 2.95 Å (of which 4 Sr are now 2.80 Å away), and 2 F atoms have moved 0.8 to 0.9 Å towards the defect's site. At a charge of +2, with one unpaired electron and 68% of the atoms' spin on one S, it has 4 F at 1.92 to 2.58 Å, where F had 4 Sr at 2.53 Å and 6 F at 2.86 to 2.95 Å (of which 4 Sr are now 2.95 to 4.89 Å away and 3 F are now 4.37 to 4.47 Å away), and lies 2.2 Å off the site, and 2 F atoms have moved 0.6 to 0.7 Å towards the defect's site. At a charge of +3, it has 4 F at 1.88 to 1.92 Å and 1 Sr at 2.71 Å, where F had 4 Sr at 2.53 Å and 6 F at 2.86 to 2.95 Å (of which 3 Sr are now 3.36 to 4.65 Å away and 3 F are now 3.90 to 4.54 Å away), and lies 2.1 Å off the site, and one F atom has moved 1.8 Å towards the defect's site.", "These energies put the crystal 14 meV per atom above its competing phases of other formulas, which is within the functional's error, so it is taken as level with them, which narrows the chemical potentials' range or fixes them.", "At a charge of −1 the defect can capture a hole from the valence-band top, which frees 4.73 eV. The energy that the atoms then give to phonons is too sensitive to the small forces that were left on the initial structure, so it isn't given, and nor is what follows from it. Any error in HSE06's gap passes into these energies. The hole is taken from its band's edge, though by this method it first traps itself in this crystal, by 1.76 eV, which would lower the zero-phonon line by as much.", "F₂ is taken as no richer than at 1000 K and 1 bar, and all else is at 0 K. With the Fermi level near enough to the valence-band top, or less than 0.90 eV below the conduction-band bottom, its energy is below zero, so it would form until it had pushed the Fermi level back.", "The size correction reaches 2.6 eV, so the energy at a charge of +3 is less sure. The charge +2 is stable by only 0.08 eV, which is within this method's error, so it may not be stable at all. No charge more positive than +3 was calculated, though it may reach one, so a level may be missing, and the formation energy too high. At a charge of +2 and +3 it has moved so far that it is really an interstitial beside a vacancy. Only the nearest neighbours are listed, so longer bonds may be left out. HSE06 often makes so wide a gap too narrow, by a few tenths of an eV or, in the widest, by over 2 eV, so levels may lie further from one edge or both than is given, and one just inside the true gap may be missed. The edges' error also passes into the formation energies of charged states, and of those with a shallow or localised carrier.", "With two or more holes, this defect may have a lower structure than the search found, since the atoms around it can then bond or move in more ways than were tried. So the values that this is likeliest to change aren't given, and the others are for the structures that were found."]}, "run_times": {"this_property": ["Our DFT code, r²SCAN single point (9 atoms, 64 k-points): 6 s on 4 vCPUs (AMD EPYC).", "Our DFT code, HSE06 single point with band energies (9 atoms, 75 k-points, bands at 4 k-points): 39 s on 16 vCPUs (AMD EPYC).", "Our DFT code, r²SCAN single point with band energies (9 atoms, 147 k-points, bands at 4 k-points): 7 s on 4 vCPUs (AMD EPYC).", "Our DFT code, r²SCAN DFPT Γ-point phonons, permittivity and Born charges with their ground state (9 atoms, 64 k-points, further k-points of its own for the field's response): 15 s on 16 vCPUs (AMD EPYC).", "pydefect, finite-size charge corrections, 19 runs: 2 to 3 s each on 4 vCPUs, summing to 43 s.", "Our DFT code, r²SCAN single point, 6 runs (81 atoms, 1 k-point): from 30 s to 2.8 min (spin-polarised) on 4 vCPUs (Intel Xeon), summing to 9.1 min.", "Its runs, timed or not, include those on the perfect crystal, and any on an element, but not those behind its hull of competing phases."]}}